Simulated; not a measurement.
{"formula": "Sr2HgNpO6", "space_group": "C2/m", "property": "band gap", "method": {"name": "HSE06, without phonons or spin–orbit coupling", "program": "dft", "known_error": "We have no test on such magnets, and in our tests on four magnetic dioxides of actinides HSE06 missed the measured gap by 0.3 eV on average."}, "notes": ["Whether the gap is direct is judged in the zone of the magnetic cell, which is twice as large as the crystal's primitive cell and folds its bands.", "Spin–orbit coupling, which is left out, splits a partly filled f shell, and may change this gap markedly.", "The remaining notes are on the crystal's structure and ground state.", "A partly filled 5f shell has several states in r²SCAN, and a calculation can end in one that is up to 0.1 eV per atom above the lowest, with another gap and another ranking of the magnetic orders.", "The ground state's moments on neptunium are the spins alone, without the orbital moments that spin–orbit coupling brings. The real moments on neptunium, and their order, may be quite different, or they may vanish.", "r²SCAN puts the filled 5f levels of neptunium too high and the empty ones too low, so the real gap may be much wider than r²SCAN's, as it was by 1.5 to 2 eV in our tests of three dioxides.", "r²SCAN can choose the wrong magnetic order, or give one to a crystal that really has none."], "values": {"band_gap_eV": 2.75, "gap_type": "direct", "least_direct_gap_eV": 2.75, "band_gap_with_spin_orbit_eV": null}, "structure": {"cell": {"a": 10.585, "b": 5.91, "c": 5.987, "beta": 124.13}, "sites": [["Sr", "4i", 0.2507, 0, 0.7255], ["Hg", "2a", 0, 0, 0], ["Np", "2d", 0, 0.5, 0.5], ["O", "4i", 0.2851, 0, 0.1711], ["O", "8j", 0.067, 0.2571, 0.3322]], "relaxed_in": "r²SCAN", "starting_structure": "a calculated one from the Alexandria database"}, "ground_state": {"method": "r²SCAN", "program": "dft", "energy_above_hull_meV_per_atom": 62, "band_gap_eV": 1.7, "band_gap_with_spin_orbit_eV": 1.55, "magnetic_order": "antiferromagnetic"}, "notes_on_the_results": {"notes": ["HSE06 with spin–orbit coupling isn't set up here for magnets. The change that the coupling makes in r²SCAN would leave a gap of 2.60 eV, but what it does to this partly filled shell there needn't hold in HSE06."]}, "run_times": {"this_property": ["HSE06 single point with band energies, 2 runs (20 atoms, 24 k-points, bands at 5 k-points, spin-polarised): 6.3 to 9.5 min each on 16 vCPUs (Intel Xeon).", "PBEsol+U single point, 2 runs (20 atoms, 8 k-points, spin-polarised): 21 to 35 s each on 4 vCPUs (Intel Xeon).", "PBEsol+U search for the lowest filling of the orbitals (20 atoms, 8 k-points, spin-polarised, light settings): 33 s on 4 vCPUs (Intel Xeon).", "Together these used 4.3 vCPU-hours."]}}